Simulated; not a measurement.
{"formula": "Os2NBr8", "space_group": "P-1", "property": "refractive index and optical absorption", "method": {"name": "r²SCAN+rVV10 by independent particles, moved to HSE06's gap, without excitons, local fields, phonons or spin–orbit coupling", "program": "dft", "known_error": "We have no test on magnets, and in our tests on 54 other crystals with direct gaps over 1.2 eV, it missed the refractive index measured below the gap by 3% on average."}, "notes": ["Spin–orbit coupling, which is left out, may change the gap and this spectrum.", "The onsets share the error of HSE06's gap. In our one test on a magnet of a 4d or 5d metal HSE06's gap was about 2 eV wider than the measured one, and in 44 magnetic insulators of 3d metals it missed by 0.7 eV on average.", "The remaining notes are on the crystal's structure and ground state.", "Without a U, the gap in r²SCAN+rVV10 of a compound with moments on an open d shell can be several times too narrow.", "The magnetic orders were compared without spin–orbit coupling, which is strong on Os, and can change which is lowest.", "r²SCAN+rVV10 can choose the wrong magnetic order, or give one to a crystal that really has none."], "caution": "Some of these results are doubtful; see the notes after them.", "structure": {"cell": {"a": 6.584, "b": 6.857, "c": 6.613, "alpha": 91.44, "beta": 84.08, "gamma": 82.62}, "sites": [["Os", "2i", 0.0486, 0.2311, 0.087], ["N", "1a", 0, 0, 0], ["Br", "2i", 0.1177, 0.5878, 0.2023], ["Br", "2i", 0.2164, 0.1162, 0.3814], ["Br", "2i", 0.2868, 0.6979, 0.7098], ["Br", "2i", 0.3768, 0.2082, 0.8749]], "relaxed_in": "r²SCAN+rVV10", "starting_structure": "a guess, made by putting other elements into another crystal's structure, and relaxing or resizing it with learned potentials"}, "values": {"refractive_index_at_long_wavelengths": 3.56, "electronic_permittivity": 12.8, "refractive_index_at_589_nm": 1.92, "refractive_index_at_589_nm_by_polarisation": {"at 33° from a": 1.33, "at 43° from b": 1.91, "at 47° from b": 2.51}, "birefringence_at_long_wavelengths": 0.775, "birefringence_at_589_nm": 1.178, "abbe_number": null, "onset_of_direct_absorption_at_1_per_μm_eV": 0.79, "onset_above_band_gap_eV": 0.05, "onset_of_direct_absorption_at_10_per_μm_eV": 0.87, "direct_absorption_at_589_nm_per_μm": 29, "efficiency_of_an_ideal_solar_cell_0.5_μm_thick_by_direct_absorption_percent": 23.4}, "ground_state": {"method": "r²SCAN+rVV10", "program": "dft", "energy_above_hull_meV_per_atom": 1, "magnetic_order": "antiferromagnetic"}, "notes_on_the_results": {"notes": ["Every transition is moved up by 0.55 eV, which makes the least direct gap 0.79 eV, as in HSE06. The band gap in HSE06 is 0.74 eV, and without phonons nothing is absorbed between the two.", "The transition across r²SCAN+rVV10's least direct gap is weak: its Kane energy 2|p|²/m is 0.03 eV, as a mean over polarisations. No transition at that point up to 3.0 eV higher has a mean Kane energy of 1 eV. But absorption is strong just above that gap, so the transition across the least direct gap doesn't describe the edge.", "The polarisations' onsets lie close together: their spread, from where one reaches 1 per μm to where all do, is 0.06 eV.", "Up to 8 eV, the mean ε₂, smoothed by 0.1 eV, has peaks of 15 at 1.0 eV, 5.2 at 3.7 eV, 5.6 at 6.2 eV and 2.8 at 7.8 eV.", "Light of 589 nm lies above the direct gap, so the index there is the real part of a complex one, which we haven't tested and which can change fast with the wavelength. The mean index rises by 0.0290 from 656 to 486 nm, for an Abbe number of 31.3, which doesn't count, since the crystal absorbs at or near those wavelengths.", "The mean indices, the absorption, its onsets and the efficiency are from n and k averaged over the three principal polarisations, whose permittivities are the eigenvalues of the complex tensor. The electronic permittivity is the mean of those eigenvalues in the static limit, and so needn't be the mean index squared. At 589 nm the three polarisations have indices of 1.34, 1.94 and 2.48, and coefficients 4πk/λ of 54, 22 and 11 per μm. The principal polarisations aren't all linear here, so their indices differ from those of linear ones, which give the birefringence. Where the polarisations differ much, a real film or powder can be far from their mean, depending on its grains' size and orientation. Strong transitions at lower photon energies push at least one polarisation's ε₁ near or below zero there. Local fields and those transitions' lifetimes would move and weaken that resonance, so the values at this wavelength are only rough.", "Sunlight (AM1.5G) offers 58.2 mA/cm² above the band gap of 0.74 eV, of which a film 500 nm thick on a mirror, with no reflection at its front, absorbs 54.9 by direct transitions. With only the radiative loss of a perfect absorber with that gap, a film's efficiency would be 23.4%. That is as uncertain as the absorption near the edge.", "The shift exceeds the gap that it corrects, so the strength of the absorption near the edge is uncertain. Where that absorption is strong, the index is uncertain too, even at long wavelengths. In a magnet one shift for all transitions is crude, and those within an ion's own shell, which colour many such crystals, are missing. Local fields would lower the index and the absorption most for light polarised perpendicular to its chains. If p, d or f levels of Os form a band edge, spin–orbit coupling mixes them, which can brighten a weak or forbidden transition, though not one that parity forbids."]}, "run_times": {"this_property": ["HSE06 single point with band energies, 4 runs (22 atoms, 12 k-points, spin-polarised): from 58 s (bands at 4 k-points) to 1.7 min (bands at 15 k-points) on 32 vCPUs (Intel Xeon), summing to 5.5 min.", "PBEsol+U single point, 3 runs (22 atoms, 6 k-points, spin-polarised): 11 to 24 s each on 4 vCPUs (Intel Xeon), summing to 48 s.", "PBEsol+U search for the lowest filling of the orbitals (22 atoms, 6 k-points, spin-polarised, light settings): 36 s on 4 vCPUs (Intel Xeon).", "r²SCAN+rVV10 single point with independent-particle optics (22 atoms, 72 k-points, 36-point k-mesh for the optics, 219 bands, k·p interpolation between the k-points, spin-polarised): 2.1 min on 16 vCPUs (Intel Xeon).", "r²SCAN+rVV10 single point with independent-particle optics (22 atoms, 72 k-points, 1 k-point for the optics, 48 empty bands, spin-polarised): 2.5 min on 16 vCPUs (Intel Xeon).", "Together these used 4.2 vCPU-hours."]}}